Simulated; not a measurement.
{"series": "The ions of HfCpₙ(OMe)2, in the gas", "what_changes": "the number of Cp ligands, n", "about": "These values are gathered from the members' own records, and the series may have further members that aren't given here. A pair of members is compared in the methods that have both. The methods disagree on it if two put it in opposite orders, each by more than any stated margin, and it's otherwise too close to tell if one is within that margin. Signs are counted likewise. A percentage is null where the mean size is within the margin. Agreement between methods doesn't show that they're right.", "quantities": [{"quantity": "the vertical ionisation energy, in eV", "methods_and_checks": ["Single points in PySCF, in a triple-zeta basis with diffuse functions (quadruple zeta for CCSD(T)), on ωB97X-D3(BJ) structures, with a shared spin–orbit shift and, unless the value is vertical, zero-point energy. A member may never have been made. The check that follows covers only the members that are marked as within it. On 24 measured vertical ionisation energies of transition metals' compounds (d⁰ and d¹⁰ halides and oxides, metallocenes and two carbonyls), ωB97M-V is off by a mean of 0.22 eV (2.3%), which passes the limit of 5% that was set beforehand, as do its trends."], "members": [{"member": "Hf(OMe)2", "ωB97M-V": 6.79, "PBE0-D3(BJ)": 6.52, "r²SCAN-D4": 6.34, "B2GP-PLYP-D3(BJ)": 6.6, "CCSD(T)": 6.77}, {"member": "HfCp(OMe)2", "ωB97M-V": 5.72, "PBE0-D3(BJ)": 5.77, "r²SCAN-D4": 5.85, "B2GP-PLYP-D3(BJ)": 5.68}, {"member": "HfCp2(OMe)2", "ωB97M-V": 8.2, "PBE0-D3(BJ)": 7.83, "r²SCAN-D4": 7.6, "B2GP-PLYP-D3(BJ)": 8.01}], "agreement": {"margin": 0.05, "all methods": {"on_each_member's_sign": {"agree": 3, "disagree": 0}, "on_each_pair's_order": {"agree": 3, "disagree": 0}}, "PBE0-D3(BJ) against ωB97M-V": {"on_each_member's_sign": {"agree": 3, "disagree": 0}, "on_each_pair's_order": {"agree": 3, "disagree": 0}, "mean_difference": -0.197, "mean_absolute_difference_as_percent_of_the_mean_size": 3.3, "mean_absolute_difference_in_changes_between_members_as_percent_of_their_mean_size": 16.9}, "r²SCAN-D4 against ωB97M-V": {"on_each_member's_sign": {"agree": 3, "disagree": 0}, "on_each_pair's_order": {"agree": 3, "disagree": 0}, "mean_difference": -0.307, "mean_absolute_difference_as_percent_of_the_mean_size": 5.7, "mean_absolute_difference_in_changes_between_members_as_percent_of_their_mean_size": 29.4}, "B2GP-PLYP-D3(BJ) against ωB97M-V": {"on_each_member's_sign": {"agree": 3, "disagree": 0}, "on_each_pair's_order": {"agree": 3, "disagree": 0}, "mean_difference": -0.14, "mean_absolute_difference_as_percent_of_the_mean_size": 2.0, "mean_absolute_difference_in_changes_between_members_as_percent_of_their_mean_size": 6.0}}}, {"quantity": "the adiabatic ionisation energy, in eV", "methods_and_checks": ["Single points in PySCF, in a triple-zeta basis with diffuse functions (quadruple zeta for CCSD(T)), on ωB97X-D3(BJ) structures, with a shared spin–orbit shift and, unless the value is vertical, zero-point energy. A member may never have been made. Each ion has the lowest form that any start reached. Other isomers weren't searched for, and may lie lower. The check that follows covers only the members that are marked as within it. On 23 measured adiabatic ionisation energies of transition metals' compounds (small oxides, carbonyls, Cp compounds and three monofluorides), ωB97M-V is off by a mean of 0.22 eV (2.9%), which passes the limit of 5% that was set beforehand, as do its trends."], "members": [{"member": "Hf(OMe)2", "ωB97M-V": 6.32, "PBE0-D3(BJ)": 6.01, "r²SCAN-D4": 5.74, "B2GP-PLYP-D3(BJ)": 6.15, "CCSD(T)": 6.35}, {"member": "HfCp(OMe)2", "ωB97M-V": 5.59, "PBE0-D3(BJ)": 5.65, "r²SCAN-D4": 5.72, "B2GP-PLYP-D3(BJ)": 5.57}, {"member": "HfCp2(OMe)2", "ωB97M-V": 7.63, "PBE0-D3(BJ)": 7.38, "r²SCAN-D4": 7.23, "B2GP-PLYP-D3(BJ)": 7.55}], "agreement": {"margin": 0.05, "all methods": {"on_each_member's_sign": {"agree": 3, "disagree": 0}, "on_each_pair's_order": {"agree": 2, "disagree": 0, "too_close_to_tell": 1}}, "PBE0-D3(BJ) against ωB97M-V": {"on_each_member's_sign": {"agree": 3, "disagree": 0}, "on_each_pair's_order": {"agree": 3, "disagree": 0}, "mean_difference": -0.167, "mean_absolute_difference_as_percent_of_the_mean_size": 3.2, "mean_absolute_difference_in_changes_between_members_as_percent_of_their_mean_size": 18.1}, "r²SCAN-D4 against ωB97M-V": {"on_each_member's_sign": {"agree": 3, "disagree": 0}, "on_each_pair's_order": {"agree": 2, "disagree": 0, "too_close_to_tell": 1}, "mean_difference": -0.283, "mean_absolute_difference_as_percent_of_the_mean_size": 5.7, "mean_absolute_difference_in_changes_between_members_as_percent_of_their_mean_size": 34.8}, "B2GP-PLYP-D3(BJ) against ωB97M-V": {"on_each_member's_sign": {"agree": 3, "disagree": 0}, "on_each_pair's_order": {"agree": 3, "disagree": 0}, "mean_difference": -0.09, "mean_absolute_difference_as_percent_of_the_mean_size": 1.4, "mean_absolute_difference_in_changes_between_members_as_percent_of_their_mean_size": 7.4}}}, {"quantity": "the adiabatic electron affinity, in eV", "methods_and_checks": ["Single points in PySCF, in a triple-zeta basis with diffuse functions (quadruple zeta for CCSD(T)), on ωB97X-D3(BJ) structures, with a shared spin–orbit shift and, unless the value is vertical, zero-point energy. A member may never have been made. Each ion has the lowest form that any start reached. Other isomers weren't searched for, and may lie lower. The check that follows covers only the members that are marked as within it. On 36 measured adiabatic electron affinities of transition metals' compounds (mostly oxides and carbonyls, with only two halides), ωB97M-V is off by a mean of 0.20 eV (9.8%), which passes the limit of 12% that was set beforehand, as do its trends."], "members": [{"member": "Hf(OMe)2", "ωB97M-V": 0.1, "PBE0-D3(BJ)": 0.26, "r²SCAN-D4": 0.49, "B2GP-PLYP-D3(BJ)": 0.1, "CCSD(T)": 0.12}, {"member": "HfCp(OMe)2", "note": "In ωB97M-V the anion lies above the neutral and a free electron, so it's at best metastable. HfCp(OMe)2⁻ holds its electron so weakly that more diffuse functions might bind it markedly more.", "ωB97M-V": -0.01, "PBE0-D3(BJ)": 0.0, "r²SCAN-D4": -0.01, "B2GP-PLYP-D3(BJ)": 0.11}, {"member": "HfCp2(OMe)2", "note": "In ωB97M-V the anion lies above the neutral and a free electron, so it's at best metastable. HfCp2(OMe)2⁻ holds its electron so weakly that more diffuse functions might bind it markedly more.", "ωB97M-V": -0.43, "PBE0-D3(BJ)": -0.33, "r²SCAN-D4": -0.27, "B2GP-PLYP-D3(BJ)": -0.46}], "agreement": {"margin": 0.05, "all methods": {"on_each_member's_sign": {"agree": 2, "disagree": 0, "too_close_to_tell": 1}, "on_each_pair's_order": {"agree": 2, "disagree": 0, "too_close_to_tell": 1}}, "PBE0-D3(BJ) against ωB97M-V": {"on_each_member's_sign": {"agree": 2, "disagree": 0, "too_close_to_tell": 1}, "on_each_pair's_order": {"agree": 3, "disagree": 0}, "mean_difference": 0.09, "mean_absolute_difference_as_percent_of_the_mean_size": 50.0, "mean_absolute_difference_in_changes_between_members_as_percent_of_their_mean_size": 28.3}, "r²SCAN-D4 against ωB97M-V": {"on_each_member's_sign": {"agree": 2, "disagree": 0, "too_close_to_tell": 1}, "on_each_pair's_order": {"agree": 3, "disagree": 0}, "mean_difference": 0.183, "mean_absolute_difference_as_percent_of_the_mean_size": 101.9, "mean_absolute_difference_in_changes_between_members_as_percent_of_their_mean_size": 73.6}, "B2GP-PLYP-D3(BJ) against ωB97M-V": {"on_each_member's_sign": {"agree": 2, "disagree": 0, "too_close_to_tell": 1}, "on_each_pair's_order": {"agree": 2, "disagree": 0, "too_close_to_tell": 1}, "mean_difference": 0.03, "mean_absolute_difference_as_percent_of_the_mean_size": 27.8, "mean_absolute_difference_in_changes_between_members_as_percent_of_their_mean_size": 28.3}}}, {"quantity": "the peak of the total cross section for ionisation by electrons, in Å²", "methods_and_checks": ["The binary-encounter-Bethe (BEB) model, on PySCF's Hartree–Fock orbitals with its threshold moved to DFT's ionisation energy, or on G₀W₀'s levels from ωB97X-D3(BJ). Both have core potentials beyond Ne. On 1 measured peak cross section of a transition metal's compound, BEB on Hartree–Fock's levels is off by 0.30 Å² (2.0%), but that is too few to judge."], "members": [{"member": "Hf(OMe)2", "BEB on Hartree–Fock's levels": 13.6, "BEB on G₀W₀'s levels": 15.5}, {"member": "HfCp(OMe)2", "BEB on Hartree–Fock's levels": 23.9, "BEB on G₀W₀'s levels": 27.4}, {"member": "HfCp2(OMe)2", "BEB on Hartree–Fock's levels": 33.5, "BEB on G₀W₀'s levels": 39.0}], "agreement": {"BEB on G₀W₀'s levels against BEB on Hartree–Fock's levels": {"on_each_member's_sign": {"agree": 3, "disagree": 0}, "on_each_pair's_order": {"agree": 3, "disagree": 0}, "mean_difference": 3.63, "mean_absolute_difference_as_percent_of_the_mean_size": 15.4, "mean_absolute_difference_in_changes_between_members_as_percent_of_their_mean_size": 18.1}}}, {"quantity": "the mean static electronic polarisability, in Å³", "methods_and_checks": ["ωB97M-V without its VV10 term, in PySCF, with all electrons in x2c-TZVPPall and diffuse functions. The polarisability is the electronic part alone, from the dipole in small static fields. The check that follows covers only the members that are marked as within it. On 16 measured polarisabilities (of hydrides, halides, three metallocenes and OsO4), ωB97M-V is off by a mean of 0.31 Å³ (3.6%), which passes the limit of 6% that was set beforehand, as do its trends."], "members": [{"member": "Hf(OMe)2", "ωB97M-V": 16.3}, {"member": "HfCp(OMe)2", "ωB97M-V": 20.0}, {"member": "HfCp2(OMe)2", "ωB97M-V": 25.6}]}]}